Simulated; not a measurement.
{"series": "Ions by the loss of O from AsOClₙ, in the gas", "what_changes": "the number of Cl ligands, n", "about": "These values are gathered from the members' own records, and the series may have further members that aren't given here. A pair of members is compared in the methods that have both. The methods disagree on it if two put it in opposite orders, each by more than any stated margin, and it's otherwise too close to tell if one is within that margin. Signs are counted likewise. A percentage is null where the mean size is within the margin. Agreement between methods doesn't show that they're right.", "quantities": [{"quantity": "the threshold at 0 K of dissociative attachment, with the electron on what is lost, in eV", "methods_and_checks": ["A threshold is the least energy that an electron has to bring for the parts at rest, with no barrier or resonance calculated, and a negative one means that the step gives out energy. Single points in PySCF, in a triple-zeta basis with diffuse functions (quadruple zeta for CCSD(T)), on ωB97X-D3(BJ) structures, with a shared spin–orbit shift and, unless the value is vertical, zero-point energy. A member may never have been made. Each ion has the lowest form that any start reached. Other isomers weren't searched for, and may lie lower. Thresholds of attachment aren't checked against measurements."], "members": [{"member": "e⁻ + AsO → As + O⁻", "ωB97M-V": 3.39, "PBE0-D3(BJ)": 3.36, "r²SCAN-D4": 3.47, "B2GP-PLYP-D3(BJ)": 3.54, "CCSD(T)": 3.44}, {"member": "e⁻ + AsOCl → AsCl + O⁻", "ωB97M-V": 3.65, "PBE0-D3(BJ)": 3.62, "r²SCAN-D4": 3.72, "B2GP-PLYP-D3(BJ)": 3.82, "CCSD(T)": 3.84}, {"member": "e⁻ + AsOCl2 → AsCl2 + O⁻", "ωB97M-V": 1.73, "PBE0-D3(BJ)": 1.88, "r²SCAN-D4": 2.01, "B2GP-PLYP-D3(BJ)": 1.75, "CCSD(T)": 1.92}, {"member": "e⁻ + AsOCl3 → AsCl3 + O⁻", "ωB97M-V": 1.39, "PBE0-D3(BJ)": 1.51, "r²SCAN-D4": 1.58, "B2GP-PLYP-D3(BJ)": 1.6, "CCSD(T)": 1.74}], "agreement": {"margin": 0.05, "all methods": {"on_each_member's_sign": {"agree": 4, "disagree": 0}, "on_each_pair's_order": {"agree": 6, "disagree": 0}}, "PBE0-D3(BJ) against ωB97M-V": {"on_each_member's_sign": {"agree": 4, "disagree": 0}, "on_each_pair's_order": {"agree": 6, "disagree": 0}, "mean_difference": 0.0525, "mean_absolute_difference_as_percent_of_the_mean_size": 3.2, "mean_absolute_difference_in_changes_between_members_as_percent_of_their_mean_size": 8.2}, "r²SCAN-D4 against ωB97M-V": {"on_each_member's_sign": {"agree": 4, "disagree": 0}, "on_each_pair's_order": {"agree": 6, "disagree": 0}, "mean_difference": 0.155, "mean_absolute_difference_as_percent_of_the_mean_size": 6.1, "mean_absolute_difference_in_changes_between_members_as_percent_of_their_mean_size": 8.8}, "B2GP-PLYP-D3(BJ) against ωB97M-V": {"on_each_member's_sign": {"agree": 4, "disagree": 0}, "on_each_pair's_order": {"agree": 6, "disagree": 0}, "mean_difference": 0.138, "mean_absolute_difference_as_percent_of_the_mean_size": 5.4, "mean_absolute_difference_in_changes_between_members_as_percent_of_their_mean_size": 7.0}, "CCSD(T) against ωB97M-V": {"on_each_member's_sign": {"agree": 4, "disagree": 0}, "on_each_pair's_order": {"agree": 6, "disagree": 0}, "mean_difference": 0.195, "mean_absolute_difference_as_percent_of_the_mean_size": 7.7, "mean_absolute_difference_in_changes_between_members_as_percent_of_their_mean_size": 10.7}}}, {"quantity": "the threshold at 0 K of dissociative ionisation, in eV", "methods_and_checks": ["A threshold is the least energy that an electron has to bring for the parts at rest, with no barrier or resonance calculated, and a negative one means that the step gives out energy. Single points in PySCF, in a triple-zeta basis with diffuse functions (quadruple zeta for CCSD(T)), on ωB97X-D3(BJ) structures, with a shared spin–orbit shift and, unless the value is vertical, zero-point energy. A member may never have been made. Each ion has the lowest form that any start reached. Other isomers weren't searched for, and may lie lower. The check that follows covers only the members that are marked as within it. On 16 measured thresholds of dissociative ionisation (of halomethanes, three hydrides and three carbonyls), ωB97M-V is off by a mean of 0.25 eV (2.1%), which passes the limit of 3% that was set beforehand, as do its trends."], "members": [{"member": "e⁻ + AsO → As⁺ + O + 2 e⁻", "note": "One determinant may give only part of the spin–orbit lowering of the free As⁺, so thresholds that produce it may be too high.", "ωB97M-V": 14.47, "PBE0-D3(BJ)": 14.55, "r²SCAN-D4": 14.93, "B2GP-PLYP-D3(BJ)": 14.59, "CCSD(T)": 14.63}, {"member": "e⁻ + AsOCl → AsCl⁺ + O + 2 e⁻", "ωB97M-V": 13.99, "PBE0-D3(BJ)": 13.98, "r²SCAN-D4": 14.26, "B2GP-PLYP-D3(BJ)": 14.11, "CCSD(T)": 14.19}, {"member": "e⁻ + AsOCl2 → AsCl2⁺ + O + 2 e⁻", "ωB97M-V": 11.8, "PBE0-D3(BJ)": 11.91, "r²SCAN-D4": 12.16, "B2GP-PLYP-D3(BJ)": 11.73, "CCSD(T)": 11.92}, {"member": "e⁻ + AsOCl3 → AsCl3⁺ + O + 2 e⁻", "ωB97M-V": 13.23, "PBE0-D3(BJ)": 13.13, "r²SCAN-D4": 13.28, "B2GP-PLYP-D3(BJ)": 13.3, "CCSD(T)": 13.49}], "agreement": {"margin": 0.05, "all methods": {"on_each_member's_sign": {"agree": 4, "disagree": 0}, "on_each_pair's_order": {"agree": 6, "disagree": 0}}, "PBE0-D3(BJ) against ωB97M-V": {"on_each_member's_sign": {"agree": 4, "disagree": 0}, "on_each_pair's_order": {"agree": 6, "disagree": 0}, "mean_difference": 0.02, "mean_absolute_difference_as_percent_of_the_mean_size": 0.6, "mean_absolute_difference_in_changes_between_members_as_percent_of_their_mean_size": 8.2}, "r²SCAN-D4 against ωB97M-V": {"on_each_member's_sign": {"agree": 4, "disagree": 0}, "on_each_pair's_order": {"agree": 6, "disagree": 0}, "mean_difference": 0.285, "mean_absolute_difference_as_percent_of_the_mean_size": 2.1, "mean_absolute_difference_in_changes_between_members_as_percent_of_their_mean_size": 15.1}, "B2GP-PLYP-D3(BJ) against ωB97M-V": {"on_each_member's_sign": {"agree": 4, "disagree": 0}, "on_each_pair's_order": {"agree": 6, "disagree": 0}, "mean_difference": 0.06, "mean_absolute_difference_as_percent_of_the_mean_size": 0.7, "mean_absolute_difference_in_changes_between_members_as_percent_of_their_mean_size": 7.1}, "CCSD(T) against ωB97M-V": {"on_each_member's_sign": {"agree": 4, "disagree": 0}, "on_each_pair's_order": {"agree": 6, "disagree": 0}, "mean_difference": 0.185, "mean_absolute_difference_as_percent_of_the_mean_size": 1.4, "mean_absolute_difference_in_changes_between_members_as_percent_of_their_mean_size": 5.2}}}, {"quantity": "the threshold at 0 K of dissociative attachment, with the electron on what remains, in eV", "methods_and_checks": ["A threshold is the least energy that an electron has to bring for the parts at rest, with no barrier or resonance calculated, and a negative one means that the step gives out energy. Single points in PySCF, in a triple-zeta basis with diffuse functions (quadruple zeta for CCSD(T)), on ωB97X-D3(BJ) structures, with a shared spin–orbit shift and, unless the value is vertical, zero-point energy. A member may never have been made. Each ion has the lowest form that any start reached. Other isomers weren't searched for, and may lie lower. Thresholds of attachment aren't checked against measurements."], "members": [{"member": "e⁻ + AsO → As⁻ + O", "ωB97M-V": 4.06, "PBE0-D3(BJ)": 3.94, "r²SCAN-D4": 4.11, "B2GP-PLYP-D3(BJ)": 4.2, "CCSD(T)": 4.12}, {"member": "e⁻ + AsOCl → AsCl⁻ + O", "ωB97M-V": 3.81, "PBE0-D3(BJ)": 3.74, "r²SCAN-D4": 3.98, "B2GP-PLYP-D3(BJ)": 3.96, "CCSD(T)": 3.95}, {"member": "e⁻ + AsOCl2 → AsCl2⁻ + O", "note": "The methods disagree on the spin of AsCl2⁻: the triplet is lower in r²SCAN-D4, by up to 0.04 eV. The relaxed AsCl2⁻ is taken as the singlet in every method.", "ωB97M-V": 1.43, "PBE0-D3(BJ)": 1.59, "r²SCAN-D4": 1.89, "B2GP-PLYP-D3(BJ)": 1.42, "CCSD(T)": 1.52}, {"member": "e⁻ + AsOCl3 → AsCl3⁻ + O", "ωB97M-V": 1.09, "PBE0-D3(BJ)": 1.07, "r²SCAN-D4": 1.21, "B2GP-PLYP-D3(BJ)": 1.2, "CCSD(T)": 1.41}], "agreement": {"margin": 0.05, "all methods": {"on_each_member's_sign": {"agree": 4, "disagree": 0}, "on_each_pair's_order": {"agree": 6, "disagree": 0}}, "PBE0-D3(BJ) against ωB97M-V": {"on_each_member's_sign": {"agree": 4, "disagree": 0}, "on_each_pair's_order": {"agree": 6, "disagree": 0}, "mean_difference": -0.0125, "mean_absolute_difference_as_percent_of_the_mean_size": 3.6, "mean_absolute_difference_in_changes_between_members_as_percent_of_their_mean_size": 7.9}, "r²SCAN-D4 against ωB97M-V": {"on_each_member's_sign": {"agree": 4, "disagree": 0}, "on_each_pair's_order": {"agree": 6, "disagree": 0}, "mean_difference": 0.2, "mean_absolute_difference_as_percent_of_the_mean_size": 7.7, "mean_absolute_difference_in_changes_between_members_as_percent_of_their_mean_size": 11.3}, "B2GP-PLYP-D3(BJ) against ωB97M-V": {"on_each_member's_sign": {"agree": 4, "disagree": 0}, "on_each_pair's_order": {"agree": 6, "disagree": 0}, "mean_difference": 0.0975, "mean_absolute_difference_as_percent_of_the_mean_size": 3.9, "mean_absolute_difference_in_changes_between_members_as_percent_of_their_mean_size": 4.5}, "CCSD(T) against ωB97M-V": {"on_each_member's_sign": {"agree": 4, "disagree": 0}, "on_each_pair's_order": {"agree": 6, "disagree": 0}, "mean_difference": 0.153, "mean_absolute_difference_as_percent_of_the_mean_size": 5.9, "mean_absolute_difference_in_changes_between_members_as_percent_of_their_mean_size": 7.4}}}]}